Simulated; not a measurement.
{"formula": "BaAgSb", "space_group": "P6_3/mmc", "property": "point defect", "of": {"defect": "O on Sb's site"}, "method": {"name": "r²SCAN+rVV10 supercell at one k-point, searched from several starting structures in PBEsol, corrected for its size, and set against HSE06's band edges", "program": "VASP 6.6.1, with our DFT code for the band edges and the permittivity, and pydefect 0.10.1 for the correction", "known_error": "Twenty donors' levels were 0.15 eV from measured ones on average, but the seven deeper than 0.1 eV were 0.4 off and the worst 1.4; formation energies were 0.5 eV off for Schottky and Frenkel pairs, nearly all in halides, and a like calculation of neutral oxygen vacancies was 0.8 eV off."}, "notes": ["Charges from +1 to −3 were calculated, in a supercell of 48 atoms whose images lie 9.7 Å apart. There, at one mean-value k-point, away from Γ, VASP relaxed 20 defect structures with PBEsol, and then, with r²SCAN+rVV10, the best at each charge that the defect held. A relaxation stops, often at its first step in the second functional, once it is predicted to gain under 4 meV more in the first or 8 meV in the second, and that gain is counted. One that runs out of steps may have up to 50 meV left. The size correction (after Kumagai and Oba) uses a static permittivity of 19 to 20 by axis.", "O₂ is taken as no richer than at 1000 K and 1 bar, and all else is at 0 K.", "The remaining notes are on the crystal's structure and ground state.", "With spin–orbit coupling a gap in r²SCAN+rVV10 is usually too narrow, so it needn't be nearer the real one than the gap without."], "caution": "Some of these results are doubtful; see the notes after them.", "structure": {"cell": {"a": 4.843, "c": 9.202}, "sites": [["Ba", "2a", 0, 0, 0], ["Ag", "2c", "1/3", "2/3", 0.25], ["Sb", "2d", "1/3", "2/3", 0.75]], "relaxed_in": "r²SCAN+rVV10", "starting_structure": "a calculated one from the Materials Project"}, "values": {"host_band_gap_eV": 0.51, "stable_charges": [0, -1], "transition_levels": [{"charges": "0/-1", "above_valence_band_eV": 0.01, "below_conduction_band_eV": 0.5, "kind": "shallow acceptor"}], "formation_energy_with_fermi_level_at_valence_band_top_eV": {"+1": 3.44, "0": 3.0, "-1": 3.01, "-2": 3.57, "-3": 4.38}, "formation_energy_with_fermi_level_in_mid_gap_eV": 2.76, "growth_for_these_energies": {"favours_the_defect": "most", "chemical_potentials_from_elements_at_0_K_eV": {"O": -4.2, "Sb": -1.32}, "in_equilibrium_with": ["elemental Ag", "solid BaO from the Materials Project"]}}, "ground_state": {"method": "r²SCAN+rVV10", "program": "our DFT code", "energy_above_hull_meV_per_atom": 0, "magnetic_order": "none"}, "notes_on_the_results": {"notes": ["Aligned by the mean electrostatic potential, HSE06's valence-band top lies 0.17 eV below r²SCAN+rVV10's, and its conduction-band bottom 0.15 eV above r²SCAN+rVV10's, whose gap is 0.18 eV with the supercell's settings. These values leave out spin–orbit coupling, which narrows the ground state's gap by 0.16 eV. Unless it is said below, a deep level stays put while those edges move, so its depth changes by that edge's shift.", "The level (0/−1) is shallow: no deeper state of its hole was found by a search that began in PBEsol, and a hydrogen-like model with a calculated band mass of 0.16 free-electron masses binds it by under 0.01 eV. No positive state was found to be stable in the gap (though the crossing (+1/−1) lies only 0.21 eV inside the valence band).", "At a charge of −1, it has 1 Ag at 2.40 Å and 3 Ba at 2.47 Å, where Sb had 3 Ag at 2.80 Å and 6 Ba at 3.62 Å (of which 3 Ba are now 5.26 to 5.32 Å away and 3 Ag are now 3.73 to 3.76 Å away), and lies 2.2 Å off the site.", "At a charge of +1 it or the atoms near it can rearrange, but the best such structure that was found misses being stable by 0.43 eV where it comes nearest: it has 1 Ag at 2.18 Å and 2 Ba at 2.53 Å, where Sb had 3 Ag at 2.80 Å and 6 Ba at 3.62 Å (of which 4 Ba are now 3.93 to 4.98 Å away and 2 Ag are now 3.71 to 3.83 Å away), and lies 1.3 Å off the site.", "At a charge of −1 it has moved so far that it is really an interstitial beside a vacancy. Only the nearest neighbours are listed, so longer bonds may be left out.", "The remaining notes are on the crystal's structure and ground state.", "In r²SCAN+rVV10, a gap as narrow as this crystal's is often half the real one, or less."]}, "run_times": {"this_property": ["Our DFT code, r²SCAN single point, 2 runs (6 atoms): 6 s (75 k-points) and 8 s (256 k-points) on 4 vCPUs (AMD EPYC).", "Our DFT code, r²SCAN single point with band energies, 4 runs (6 atoms): from 5 s (144 k-points, bands at 4 k-points) to 11 s (196 k-points, bands at 84 k-points) on 4 vCPUs (AMD EPYC), summing to 30 s.", "Our DFT code, HSE06 single point (6 atoms, 108 k-points): 20 s on 16 vCPUs (AMD EPYC).", "Our DFT code, r²SCAN DFPT Γ-point phonons, permittivity and Born charges with their ground state (6 atoms, 196 k-points, 726-point k-mesh for the density and further k-points of its own for the field's response): 65 s on 16 vCPUs (AMD EPYC).", "pydefect, finite-size charge corrections, 21 runs: 2 to 4 s each on 4 vCPUs (Intel Xeon), summing to 48 s.", "Its runs, timed or not, include those on the perfect crystal, and any on an element, but not those behind its hull of competing phases."]}}